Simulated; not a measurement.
{"formula": "Ca6Rh5O15", "space_group": "R32", "property": "electric field gradients and quadrupole couplings", "method": {"name": "r²SCAN", "program": "dft", "known_error": "In our tests on 74 crystals, none a known magnet or with a U, 83 quadrupole couplings lay typically 10% from the measured ones, but small ones can be far off, and in four salts with nearly degenerate d orbitals Fe's Mössbauer splittings were mostly 1.6 to 3 times too large."}, "notes": ["The gradients are for atoms at rest. Vzz is the tensor's principal value of largest size. A coupling is the size of eQVzz/h, for the isotope's tabulated quadrupole moment Q (Stone, IAEA, INDC(NDS)-0833, 2021). A site's number counts its element's sites in the structure's order.", "The remaining notes are on the crystal's structure and ground state.", "r²SCAN can choose the wrong magnetic order, or give one to a crystal that really has none."], "caution": "The crystal's structure or ground state is in some doubt; see the notes after the results.", "values": {"sites": {"Ca1": {"Vzz_1e21_V_per_m2": 1.97, "asymmetry": 0.41, "isotope": "43Ca", "quadrupole_coupling_size_MHz": 1.94, "highest_NQR_line_MHz": 0.408}, "Ca2": {"Vzz_1e21_V_per_m2": -4.34, "asymmetry": 0.11, "isotope": "43Ca", "quadrupole_coupling_size_MHz": 4.28, "highest_NQR_line_MHz": 0.915}, "Rh1": {"Vzz_1e21_V_per_m2": 8.11, "asymmetry": 0.52}, "Rh2": {"Vzz_1e21_V_per_m2": 14.8, "asymmetry": 0.13}, "Rh3": {"Vzz_1e21_V_per_m2": 12.9, "asymmetry": 0.02}, "O1": {"Vzz_1e21_V_per_m2": -10.8, "asymmetry": 0.2, "Vzz_axis": "at 86° to its shortest bond (to Rh)", "isotope": "17O", "quadrupole_coupling_size_MHz": 6.67, "highest_NQR_line_MHz": 1.99}, "O2": {"Vzz_1e21_V_per_m2": -9.74, "asymmetry": 0.12, "Vzz_axis": "at 86° to its shortest bond (to Rh)", "isotope": "17O", "quadrupole_coupling_size_MHz": 6.03, "highest_NQR_line_MHz": 1.8}, "O3": {"Vzz_1e21_V_per_m2": -10.7, "asymmetry": 0.11, "isotope": "17O", "quadrupole_coupling_size_MHz": 6.64, "highest_NQR_line_MHz": 1.99}}}, "structure": {"cell": {"a": 9.256, "c": 13.039}, "sites": [["Ca", "9d", 0.6494, 0, 0], ["Ca", "9e", 0.3109, 0, 0.5], ["Rh", "3a", 0, 0, 0], ["Rh", "6c", 0, 0, 0.2021], ["Rh", "6c", 0, 0, 0.3983], ["O", "9e", 0.8344, 0, 0.5], ["O", "18f", 0.0271, 0.1841, 0.7], ["O", "18f", 0.0613, 0.8767, 0.1018]], "relaxed_in": "r²SCAN", "starting_structure": "a guess, made by putting other elements into another crystal's structure, and relaxing or resizing it with learned potentials"}, "ground_state": {"method": "r²SCAN", "program": "dft", "energy_above_hull_meV_per_atom": 79, "magnetic_order": "antiferromagnetic", "kind_of_order_is_decided_in_this_method": false}, "notes_on_the_results": {"notes": ["By Löwdin's projections, O1's p orbital along the axis of Vzz holds 1.81 electrons, and the two across it 1.56 each on average; O2's p orbital along the axis of Vzz holds 1.82 electrons, and the two across it 1.57 each on average; O3's p orbital along the axis of Vzz holds 1.83 electrons, and the two across it 1.56 each on average. These counts move charge from anions to cations, so they compare only between sites with like neighbours, and to about 0.03 electron. In our tests such counts followed large changes of a gradient, but not always those of about 10%.", "The gradients are those of the magnetic state, whose order, uneven filling of the orbitals or slight distortion can give a site a gradient or an asymmetry that the structure's symmetry forbids. Where it makes a site's atoms differ, the largest is given. Vzz runs from −9.74 to −9.43 at O2 and from −10.7 to −7.2 at O3. An NQR line leaves out the hyperfine field of that order, which would split it.", "The remaining notes are on the crystal's structure and ground state.", "The magnetic order is undecided, since the states that were compared may fill their orbitals differently.", "In its magnetic order, a distortion strains the crystal by up to 0.3% and shifts atoms by up to 0.03 Å, which is averaged out in the structure that is given.", "Without a U, the gap in r²SCAN of a compound with moments on an open d shell can be several times too narrow.", "The ground state leaves out spin–orbit coupling, which is strong on Rh, and can change or remove the moments, and with them the order and any gap."]}, "run_times": {"this_property": ["r²SCAN single point with electric field gradients (52 atoms, 200 k-points, spin-polarised): 13 min on 16 vCPUs (Intel Xeon).", "r²SCAN single point (52 atoms, 200 k-points, spin-polarised): 16 min on 16 vCPUs (Intel Xeon).", "Together these used 7.8 vCPU-hours."]}}